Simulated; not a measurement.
{"formula": "Hf5Si3", "space_group": "P6_3/mcm", "property": "pair of antisites", "of": {"defect": "Hf and Si on each other's sites", "charge": 0}, "method": {"name": "r²SCAN supercell, relaxed in a fixed cell", "program": "dft", "known_error": "It wasn't checked against measurement; in seven tests a larger cell changed it by up to 0.34 eV, and may change it by more where the two atoms aren't neighbours or leave their sites."}, "notes": ["Two nearby atoms of unlike elements, from among Hf and Si, were exchanged in a supercell of 48 atoms that repeats every 9.6 Å, and all atoms were relaxed in the fixed cell.", "An element's sites are numbered in the order in which the structure lists them.", "The values leave out spin–orbit coupling."], "values": {"energy_to_exchange_two_nearby_atoms_eV": 4.82}, "structure": {"cell": {"a": 7.863, "c": 5.479}, "sites": [["Hf", "4d", "1/3", "2/3", 0], ["Hf", "6g", 0.2529, 0, 0.25], ["Si", "6g", 0.6096, 0, 0.25]], "relaxed_in": "r²SCAN", "starting_structure": "a calculated one from the Materials Project"}, "ground_state": {"method": "r²SCAN", "program": "dft", "energy_above_hull_meV_per_atom": 38, "magnetic_order": "none"}, "notes_on_the_results": {"notes": ["The cheapest pair that stays exchanged is Hf1–Si (2.79 Å), whose exchange takes 4.82 eV.", "The mean distance to the atoms that were nearest to each site goes from 2.78 to 2.75 Å with Si on Hf1's site (3 Hf and 5 Si, which end at 2.50 to 3.48 Å) and from 2.80 to 3.02 Å with Hf on Si's site (1 Si and 8 Hf, which end at 2.67 to 3.66 Å). The distances that shorten by 0.4 Å or more, to under 3.6 Å, are 2 Hf–Si from 3.26 to 2.69 Å, 1 Hf–Si from 3.29 to 2.82 Å and 1 Hf–Si from 4.11 to 3.59 Å. Besides, 1 Si and 1 Hf move by 0.7 to 0.8 Å.", "A learned potential (PET-OMat) gave DFT its first guess, and found no other low minimum by pushing the atoms around this pair, leaving aside any in which it goes back. Hf2–Si (2.95 Å) and Hf2–Si (2.80 Å) don't count, since on relaxing one of the two atoms goes back to its own site. A further pair was relaxed only with that potential, which puts Hf2–Si (2.70 Å) higher, though it can misrank them."]}, "run_times": {"this_property": ["The learned potential PET-OMat, relaxations of a supercell with an antisite pair (48 atoms, 4 defect positions): 39 s on 16 vCPUs (AMD EPYC).", "r²SCAN relaxation in a fixed cell, 4 runs (48 atoms, 3×3×3 k-mesh): from 86 s (4 steps) to 8.0 min (23 steps) on 16 vCPUs (AMD EPYC), summing to 16 min.", "r²SCAN single point, 2 runs: 14 s (16 atoms, 588 k-points) and 6.3 min (48 atoms, 196 k-points) on 16 vCPUs (AMD EPYC).", "r²SCAN single point (16 atoms, 81 k-points): 20 s on 4 vCPUs (AMD EPYC).", "Together these used 6.2 vCPU-hours.", "Its runs, timed or not, include those on the perfect crystal."]}}